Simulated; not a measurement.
{"formula": "Ag2SO4", "space_group": "Fddd", "property": "effective masses", "method": {"name": "r²SCAN without spin–orbit coupling or phonons, as the bare bands' conductivity masses, averaged over each edge's carriers at 300 K", "program": "The DFT code and BoltzTraP2 26.3.1"}, "notes": ["A carrier's mass is the harmonic mean over directions.", "The distance to the next band is the least at one k-point, among the states within 0.1 eV of the edge.", "Coordinates of k are in the reciprocal axes of the conventional cell.", "The remaining notes are on the crystal's structure and ground state.", "r²SCAN puts Cu's and Ag's filled d levels too high, so such a compound's gap is typically 0.8 to 1.5 eV too narrow, and can close."], "caution": "Some of these results are doubtful; see the notes after them.", "values": {"electron_mass_mₑ": 0.48, "electron_masses_by_direction_mₑ": {"along c": 0.41, "along b": 0.5, "along a": 0.56}, "electron_density_of_states_mass_mₑ": 0.48, "effective_density_of_conduction_states_at_300_K_per_cm3": 8.3e+18, "conduction_bottom_at": "Γ", "distance_to_the_next_conduction_band_eV": 2.69, "hole_mass_mₑ": 2.1, "hole_masses_by_direction_mₑ": {"along a": 1.7, "along c": 2.0, "along b": 3.0}, "hole_density_of_states_mass_mₑ": 3.8, "effective_density_of_valence_states_at_300_K_per_cm3": 1.8e+20, "valence_top_at": "near k = (0, 0, 0.8)", "distance_to_the_next_valence_band_eV": 0.0}, "structure": {"origin_choice": 2, "cell": {"a": 5.573, "b": 10.964, "c": 12.539}, "sites": [["Ag", "16f", 0.125, 0.4262, 0.125], ["S", "8a", 0.125, 0.125, 0.125], ["O", "32h", 0.0267, 0.2955, 0.4436]], "relaxed_in": "r²SCAN", "starting_structure": "a calculated one from the Materials Project"}, "ground_state": {"method": "r²SCAN", "program": "dft", "energy_above_hull_meV_per_atom": 0, "magnetic_order": "none"}, "notes_on_the_results": {"notes": ["The gap of these bands, 1.69 eV, is well under HSE06's with spin–orbit coupling, 2.99, so their edges may be other states than the real ones, or have other shapes.", "The remaining notes are on the crystal's structure and ground state.", "The crystal's relaxation began in space group P1 with 14 atoms in the primitive cell, and ended within 0.03 Å of the higher symmetry of space group Fddd."], "on_the_method": {"known_error": "These bands' gap is far from HSE06's, which our tests don't cover, and a light band's mass can then be off by a factor of two or more."}}, "run_times": {"this_property": ["r²SCAN single point with band energies, 5 runs (14 atoms, 48 k-points): from 15 s to 28 s (both of those: bands at 320 k-points) on 16 vCPUs, summing to 1.7 min.", "r²SCAN single point with band energies (14 atoms, 48 k-points, bands at 1 k-point): 17 s on 4 vCPUs (AMD EPYC).", "BoltzTraP2, band interpolation and Boltzmann transport (14 atoms, 4 bands, 694 irreducible k-points): 11 s on 4 vCPUs (AMD EPYC).", "Together these used 29 vCPU-minutes."]}}